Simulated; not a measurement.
{"molecule": "RuBr2", "what": "The cross section and rate for the ionisation of ruthenium dibromide by electrons, with its polarisability, in the gas", "formula": "Br2Ru", "about": "Each species is calculated as one molecule in vacuum, in its lowest form found. Molecules are chosen to fill series, and some have never been made.", "series": ["The ions of MBr2, in the gas", "The ions of RuBrX, in the gas", "The ions of RuX2, in the gas", "The ions of RuOₙBr2, in the gas", "The ions of Ru(allyl)₂₋ₙBrₙ, in the gas", "The ions of RuClₙBr2, in the gas", "The ions of RuCl₂₋ₙBrₙ, in the gas", "The ions of RuBrₙ, in the gas", "The ions of RuBr2(CO)ₙ, in the gas"], "method": {"structure": "The lowest form found of the neutral, a quintet, from starts that the learned potential OrbMol-v2 proposed. It was relaxed in ωB97X-D3(BJ), in PySCF.", "cross_section": "The binary-encounter-Bethe (BEB) model of Kim and Rudd (Phys. Rev. A 50, 3954), a formula with no fitted constant, on the binding and kinetic energies of Hartree–Fock orbitals from PySCF 2.15.1. Those are in def2-TZVP. The level with the largest share (100%) of the orbital that ωB97X-D3(BJ)'s ion lacks is moved to ωB97M-V's vertical ionisation energy, as is any that lies above that, and the others keep Hartree–Fock's energies, which are often too deep. The rates depend strongly on those levels, so they're rougher than the peak. It's the total over all the ions that a collision gives, but leaves out excitation followed by autoionisation. Orbitals of like energies are listed together. Atoms beyond Ne have that basis uncontracted, and SBKJC core potentials, after Huo and Kim (Chem. Phys. Lett. 319, 576). Ionisation from those cores is left out.", "on_G₀W₀'s_levels": "The same sum, on ωB97X-D3(BJ)'s orbitals in that basis, with their binding energies from PySCF's G₀W₀ (density-fitted, by analytic continuation), and with no level moved. Each estimates a band of the photoelectron spectrum, without spin–orbit coupling, though beyond about 20 eV a real band often breaks up into satellites. Levels that DFT puts deeper than 40 eV only keep DFT's energies, and are marked so. A level's make-up is Löwdin's, in the free atoms' orbitals. Each spin has levels of its own, which only roughly stand for the ion's multiplets.", "dipole_and_polarisability": "ωB97M-V without its VV10 term, in PySCF, with all electrons in x2c-TZVPPall and diffuse functions. The polarisability is the electronic part alone, from the dipole in small static fields."}, "checks_against_measurements": ["On 1 measured peak cross section of a transition metal's compound, BEB on Hartree–Fock's levels is off by 0.30 Å² (2.0%), but that is too few to judge. BEB on G₀W₀'s levels is off by 9.7%.", "The rates, and the cross sections away from the peak, aren't checked.", "On 23 measured first photoelectron bands of transition metals' compounds (mostly closed shells), G₀W₀ is off by a mean of 0.25 eV (2.6%) and at most 0.7 eV, which passes the limit of 5% that was set beforehand. Their deeper levels aren't checked.", "On 16 measured polarisabilities (of hydrides, halides, three metallocenes and OsO4), ωB97M-V is off by a mean of 0.31 Å³ (3.6%), which passes the limit of 6% that was set beforehand, as do its trends. It had no case like this one, so this counts as unchecked."], "vertical_ionisation_energy_eV": {"ωB97M-V": 9.9, "PBE0-D3(BJ)": 9.49, "r²SCAN-D4": 9.27, "B2GP-PLYP-D3(BJ)": 9.5, "CCSD(T)": 9.58}, "Hartree–Fock_orbitals_[binding_eV,kinetic_eV,electrons]": [[10.9, 25.0, 2], [11.2, 17.0, 2], [11.5, 28.8, 1], [11.6, 17.7, 4], [12.0, 20.7, 2], [12.8, 69.4, 1, "moved to the ionisation energy"], [13.7, 22.7, 1], [15.5, 71.3, 1], [16.5, 72.3, 1], [17.3, 67.1, 2], [17.4, 56.7, 1], [27.5, 14.0, 3], [28.0, 14.5, 1], [58.9, 60.7, 3], [66.6, 60.0, 2], [68.1, 60.6, 1], [87.2, 37.6, 1], [93.8, 37.2, 1]], "BEB_cross_section_Å²": {"10 eV": 0.00367, "12 eV": 0.453, "15 eV": 2.61, "20 eV": 5.76, "30 eV": 9.5, "50 eV": 12.1, "70 eV": 12.4, "100 eV": 11.8, "200 eV": 9.1, "500 eV": 5.27, "1000 eV": 3.18}, "its_peak": {"eV": 65, "Å²": 12.4}, "BEB_rate_coefficient_for_Maxwellian_electrons_m³_per_s": {"kT = 2 eV": {"value": 3.6e-16, "with_the_methods'_highest_and_lowest_ionisation_energies": [3.6e-16, 3.7e-16]}, "kT = 3 eV": {"value": 3.1e-15, "with_the_methods'_highest_and_lowest_ionisation_energies": [3.1e-15, 3.2e-15]}, "kT = 5 eV": {"value": 2e-14, "with_the_methods'_highest_and_lowest_ionisation_energies": [2e-14, 2e-14]}, "kT = 10 eV": {"value": 9.8e-14, "with_the_methods'_highest_and_lowest_ionisation_energies": [9.8e-14, 9.9e-14]}}, "on_G₀W₀'s_levels": {"G₀W₀_levels_[binding_eV,kinetic_eV,electrons,make-up]": [[9.9, 67.5, 1, "100% Ru 4d"], [10.0, 34.5, 2, "81% Br 4p"], [10.3, 37.7, 1, "43% Br 4p, 33% Ru 4d"], [10.6, 17.2, 2, "99% Br 4p"], [11.2, 17.5, 2, "99% Br 4p"], [11.2, 22.0, 3, "85% Br 4p"], [11.6, 20.9, 1, "98% Br 4p"], [11.9, 69.2, 1, "100% Ru 4d"], [12.7, 70.4, 1, "100% Ru 4d"], [13.0, 26.4, 1, "71% Br 4p, 22% Ru 4d"], [13.5, 55.2, 2, "80% Ru 4d"], [14.3, 44.4, 1, "55% Ru 4d, 39% Br 4p"], [23.8, 14.3, 4, "93% Br 4s"], [53.6, 60.7, 3, "100% Ru 4p", "DFT's"], [56.9, 60.6, 3, "100% Ru 4p", "DFT's"], [77.3, 37.6, 1, "99% Ru 4s", "DFT's"], [80.2, 37.6, 1, "99% Ru 4s", "DFT's"]], "BEB_cross_section_Å²": {"10 eV": 0.00282, "12 eV": 0.937, "15 eV": 3.47, "20 eV": 7.05, "30 eV": 11.2, "50 eV": 13.9, "70 eV": 14.2, "100 eV": 13.4, "200 eV": 10.3, "500 eV": 5.95, "1000 eV": 3.58}, "its_peak": {"eV": 64, "Å²": 14.2}, "BEB_rate_coefficient_for_Maxwellian_electrons_m³_per_s": {"kT = 2 eV": 5.2e-16, "kT = 3 eV": 4.2e-15, "kT = 5 eV": 2.5e-14, "kT = 10 eV": 1.2e-13}, "agreement": "Its first level, at 9.93 eV, is within 1% of ωB97M-V's vertical ionisation energy. Its peak is 15% above that on Hartree–Fock's levels, and its rate at kT = 3 eV is 34% above theirs."}, "in_ωB97M-V": {"dipole_moment_D": 0.0, "mean_polarisability_Å³": 12.6}, "atoms_in_ωB97X-D3(BJ)_Å": "Ru 0.000 0.000 0.000; Br 2.196 -0.175 0.873; Br -2.196 0.175 -0.873", "run_times": ["ωB97X-D3(BJ) relaxations of a neutral species, with its vibrations, and its single points in four functionals and with spin–orbit coupling, and its ions at that structure, its Hartree–Fock orbitals and its dipole in small fields, in PySCF (3 atoms): 1,084 s on 4 vCPUs (AMD EPYC).", "ωB97X-D3(BJ) single points of a neutral and its cation, with the neutral's Hartree–Fock orbitals and G0W0 levels, in PySCF (3 atoms): 68 s on 4 vCPUs (Intel Xeon)."]}